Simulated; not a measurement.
{"formula": "Na3VO3S", "space_group": "R3c", "property": "electric field gradients and quadrupole couplings", "method": {"name": "r²SCAN", "program": "dft", "known_error": "In our tests on 74 crystals, 83 quadrupole couplings of various elements lay typically 10% from the measured ones, and within 25% four times in five, though small ones can be far off."}, "notes": ["The gradients are for atoms at rest. Vzz is the tensor's principal value of largest size. A coupling is the size of eQVzz/h, for the isotope's tabulated quadrupole moment Q (Stone, IAEA, INDC(NDS)-0833, 2021).", "The remaining notes are on the crystal's structure and ground state.", "In a chromate or an alkali metal's vanadate, the gap in r²SCAN can be too wide, as four were by 15 to 23% in our tests."], "structure": {"cell": {"a": 8.51, "c": 12.164}, "sites": [["Na", "18b", -0.0003, 0.309, 0], ["V", "6a", 0, 0, 0.2176], ["O", "18b", 0.0002, 0.1888, 0.1742], ["S", "6a", 0, 0, 0.4009]], "relaxed_in": "r²SCAN", "starting_structure": "a calculated one from the Materials Project"}, "values": {"sites": {"Na": {"Vzz_1e21_V_per_m2": -1.2, "asymmetry": 0.12, "Vzz_axis": "towards a neighbouring O", "isotope": "23Na", "quadrupole_coupling_size_MHz": 3.01, "highest_NQR_line_MHz": 1.51}, "V": {"Vzz_1e21_V_per_m2": 4.88, "asymmetry": 0.0, "isotope": "51V", "quadrupole_coupling_size_MHz": 6.13, "highest_NQR_line_MHz": 1.31}, "O": {"Vzz_1e21_V_per_m2": -1.46, "asymmetry": 0.78, "isotope": "17O", "quadrupole_coupling_size_MHz": 0.902, "highest_NQR_line_MHz": 0.247}, "S": {"Vzz_1e21_V_per_m2": 4.5, "asymmetry": 0.0, "isotope": "33S", "quadrupole_coupling_size_MHz": 7.55, "highest_NQR_line_MHz": 3.78}}}, "ground_state": {"method": "r²SCAN", "program": "dft", "energy_above_hull_meV_per_atom": 0, "magnetic_order": "none"}, "notes_on_the_results": {"notes": ["Among the atoms of Na, Vzz lies along 6 different directions."]}, "run_times": {"this_property": ["r²SCAN single point with electric field gradients (16 atoms, 175 k-points): 14 s on 4 vCPUs (AMD EPYC)."]}}